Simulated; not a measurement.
{"formula": "NdPd2Si2", "space_group": "I4/mmm", "property": "surface energy and work function", "of": {"face": "(0 0 1)", "termination": "half a plane of Nd, with Si at 1.19 Å beneath it as cut"}, "method": {"name": "r²SCAN on a slab", "program": "our DFT code", "known_error": "In our r²SCAN tests, work functions were 0.2 eV too low on average and up to 0.7 (37 faces of 16 crystals), and five elements' mean surface energies within 21% of measurement; compounds' are untested."}, "notes": ["The surface stress is rough: in our test on one face of a metal, it went from 0.8 to 1.9 N/m with the mesh and the thickness.", "The cut leaves half of one plane on each side, and a face that ends in a whole plane can have very different values.", "The cut breaks 22.4 Nd–Pd (3.26 Å), 22.4 Nd–Si (3.21 Å) and 5.6 Si–Si (2.38 Å) bonds per nm², for the two new faces together.", "The slab is bare and stoichiometric. A learned potential (PET-OMat) chose its cut and starting positions, from which r²SCAN relaxed it. A reconstruction may have been missed, and no other thickness was tried.", "The remaining notes are on the crystal's structure and ground state.", "Nd is calculated as trivalent, with its 4f electrons held in the core, so their moment and levels are left out. Its PAW file is pslibrary's, regenerated with an added f projector that was set by agreement with VASP."], "caution": "The crystal's structure or ground state is in some doubt; see the notes after the results.", "structure": {"cell": {"a": 4.223, "c": 9.918}, "sites": [["Nd", "2a", 0, 0, 0], ["Pd", "4d", 0, 0.5, 0.25], ["Si", "4e", 0, 0, 0.38]], "relaxed_in": "r²SCAN", "starting_structure": "a calculated one from the Materials Project", "slab": {"atoms": 30, "thickness_A": 14.9, "surface_cell": {"a": 4.22, "b": 8.45, "gamma": 90.0}}}, "values": {"surface_energy_J_per_m2": 1.69, "work_function_eV": 2.53, "tensile_surface_stress_averaged_over_directions_N_per_m": 0.9, "outer_atoms_move_out_from_slab_middle_A": {"Nd": -0.26}}, "ground_state": {"method": "r²SCAN", "program": "our DFT code", "energy_above_hull_meV_per_atom": 0, "magnetic_order_without_4f_moments": "none"}, "notes_on_the_results": {"notes": ["Another cut of this face gives 1.66 J/m², as the mean of its two sides.", "The remaining notes are on the crystal's structure and ground state.", "Learned potentials relaxed some other structures of this formula and put them higher, and DFT didn't calculate them, so one may still be lower."]}, "run_times": {"this_property": ["The learned potential PET-OMat, first guess at the structure, which DFT may not use (5 atoms): 8 s on 4 vCPUs (Intel Xeon).", "The learned potential PET-OMat, screening and relaxations of candidate slabs, 3 runs (at most 112 atoms): from 22 s (1 face) to 1.9 min (13 faces) on 16 vCPUs (AMD EPYC), summing to 2.8 min.", "Our DFT code, r²SCAN relaxation in a fixed cell, 5 runs (cell with vacuum): from 17 s (15 atoms, 81 k-points, 4 steps) to 57 s (40 atoms, 35 k-points, 5 steps) on 16 vCPUs (AMD EPYC), summing to 3.5 min.", "Our DFT code, r²SCAN single point, 6 runs: from 31 s (10 atoms, 1,190 k-points) to 77 s (40 atoms, 70 k-points, cell with vacuum) on 16 vCPUs (AMD EPYC), summing to 4.8 min.", "Our DFT code, r²SCAN single point, 4 runs: from 35 s (5 atoms, 2,366 k-points) to 57 s (5 atoms, 2,275 k-points) on 4 vCPUs (AMD EPYC), summing to 3.1 min.", "Together these used 3.2 vCPU-hours.", "These runs were for 5 cuts of its faces together."]}}